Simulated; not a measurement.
{"formula": "ZnS", "space_group": "P6_3mc", "property": "dielectric response", "method": {"name": "r²SCAN perturbation theory, at 0 K", "program": "dft", "known_error": "In our tests against measurements, in r²SCAN, electronic permittivities of main-group and closed-shell compounds were typically 4% too high (65 crystals), and static ones under 20 were 4% off (85, mostly measured at room temperature)."}, "notes": ["The indices and the reflectance, at normal incidence, hold well below the gap and above the vibrations, and the polarisability is by Clausius and Mossotti's relation. A single permittivity is a mean over directions, and the single index and the reflectance follow from the mean electronic permittivity. The principal indices are listed lowest first, and the birefringence is their spread.", "Tensors have x along a and y in the plane of a and b, and a Born tensor is that of the atom at its site's listed position, with a row for each direction of the field. An element's sites are numbered in the structure's order.", "The listed frequencies are harmonic, at Γ and transverse, with each degenerate set given once. Stability away from Γ wasn't calculated.", "The static permittivity is for a cell that keeps its shape, so it leaves out any part from a piezoelectric strain.", "The remaining notes are on the crystal's structure and ground state.", "The gap in r²SCAN is typically 20 to 30% too narrow, by our tests."], "caution": "Some of these results are doubtful; see the notes after them.", "values": {"static_permittivity": 8.51, "electronic_permittivity": 5.42, "ionic_permittivity": 3.09, "refractive_index": 2.33, "principal_refractive_indices": [2.328, 2.328, 2.332], "birefringence": 0.004, "reflectance_below_the_gap": 0.159, "electronic_polarisability_Å3_per_formula_unit": 5.57, "static_permittivity_tensor": [[8.48, 0, 0], [0, 8.48, 0], [0, 0, 8.57]], "electronic_permittivity_tensor": [[5.42, 0, 0], [0, 5.42, 0], [0, 0, 5.44]], "born_charges_e": [{"site": "Zn1", "mean": 1.99}, {"site": "Zn2", "mean": 1.98, "tensor": [[1.95, 0, 0], [0, 1.95, 0], [0, 0, 2.02]]}, {"site": "Zn3", "mean": 1.98, "tensor": [[1.97, 0, 0], [0, 1.97, 0], [0, 0, 1.99]]}, {"site": "Zn4", "mean": 1.99}, {"site": "Zn5", "mean": 1.99}, {"site": "S1", "mean": -1.98, "tensor": [[-1.97, 0, 0], [0, -1.97, 0], [0, 0, -2.01]]}, {"site": "S2", "mean": -1.98}, {"site": "S3", "mean": -1.98, "tensor": [[-1.97, 0, 0], [0, -1.97, 0], [0, 0, -2.01]]}, {"site": "S4", "mean": -1.99}, {"site": "S5", "mean": -1.99}], "infrared_active_frequencies_cm-1": [50, 50, 70, 70, 118, 119, 187, 188, 273, 273, 277, 279, 285, 287, 338, 338, 340, 340], "permittivity_that_each_adds": [0.0, 0.0, 0.0, 0.0, 0.0, 0.0, 0.0, 0.0, 1.05, 2.02, 0.02, 0.0, 0.0, 0.0, 0.0, 0.0, 0.0, 0.0], "other_optical_frequencies_cm-1": [28, 28, 62, 63, 63, 64, 72, 161, 162, 196, 274, 275, 281, 284, 288, 338, 338, 339, 342, 342], "highest_polar_longitudinal_frequency_cm-1": 342}, "measured": ["Measured on ZnS (cubic, F-43m): electronic permittivity 5.13.", "Measured on ZnS (phase not stated): electronic permittivity 5.07 (300 K).", "Measured on ZnS (phase not stated): electronic permittivity 5.", "Measured on ZnS (F-43m): highest zone-centre phonon 276.9 cm⁻¹ (inelastic neutron scattering at room temperature).", "Measured on ZnS (F-43m): highest zone-centre phonon 277.5 cm⁻¹ (16 K, Raman scattering).", "Measured on ZnS (F-43m): highest zone-centre phonon 277 cm⁻¹ (Raman scattering at room temperature).", "Measured on ZnS (phase not stated): refractive index 2.35 (at 589 nm, 293 K).", "Measured on ZnS (sphalerite, F-43m): refractive index 2.37 (at 589 nm, mineral).", "Measured on ZnS (F-43m): refractive index 2.37 (at 589 nm).", "Measured on ZnS (wurtzite, P63mc): size of the birefringence 0.004 (single crystal, at 1400 nm).", "Measured on ZnS (wurtzite, P63mc): size of the birefringence 0.02.", "Measured on ZnS (F-43m): static permittivity 8.9 (300 K, oscillator fit to infrared reflectivity).", "Measured on ZnS (phase not stated): static permittivity 8.3 (300 K).", "Measured on ZnS (cubic, F-43m): zone-centre LO phonon 43.2 meV.", "Measured on ZnS (zincblende, F-43m): zone-centre LO phonon 349 cm⁻¹ (300 K).", "Measured on ZnS (phase not stated): zone-centre LO phonon 349 cm⁻¹ (298 K, Raman scattering)."], "structure": {"cell": {"a": 3.811, "c": 31.137}, "sites": [["Zn", "2a", 0, 0, 0], ["Zn", "2a", 0, 0, 0.2002], ["Zn", "2b", "1/3", "2/3", 0.1001], ["Zn", "2b", "1/3", "2/3", 0.4001], ["Zn", "2b", "1/3", "2/3", 0.8001], ["S", "2a", 0, 0, 0.0749], ["S", "2a", 0, 0, 0.2751], ["S", "2b", "1/3", "2/3", 0.1752], ["S", "2b", "1/3", "2/3", 0.475], ["S", "2b", "1/3", "2/3", 0.8751]], "relaxed_in": "r²SCAN", "starting_structure": "a measured one from the Crystallography Open Database"}, "ground_state": {"method": "r²SCAN", "program": "dft", "energy_above_hull_meV_per_atom": 0, "magnetic_order": "none"}, "notes_on_the_results": {"notes": ["The k-mesh may be coarse for the vibrations. It wasn't refined further, since a small error in their forces would change the static permittivity by under 4%.", "Of the 3.09 that the ions add to the mean permittivity, 2.02 comes from the vibration at 273 cm⁻¹ (kinetic energy 67% S and 33% Zn) and 1.05 from that at 273 cm⁻¹ (67% S and 33% Zn). The polar vibrations' mean frequency, weighted by what each adds and taken over inverse squares, is 273 cm⁻¹.", "The lowest optical vibration's kinetic energy is 68% Zn and 32% S, and the highest one's 70% S and 30% Zn."]}, "run_times": {"this_property": ["r²SCAN DFPT Γ-point phonons, permittivity and Born charges with their ground state (20 atoms, 49 k-points, 49-point k-mesh for the density and further k-points of its own for the field's response): 92 s on 16 vCPUs (AMD EPYC)."]}}